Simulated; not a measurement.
{"material": "amorphous Hf₀.₆Si₀.₄O₂ on GaP", "family": "amorphous insulators on silicon, germanium and other cubic channels", "design": {"channel": "GaP", "host": "Hf", "guest": "Si", "share": 0.4, "nitrogen": 0}, "what": "one periodic stack of amorphous Hf₀.₆Si₀.₄O₂ and GaP(001), with two interfaces", "formula": "Ga48Hf24O92P40Si16", "method": "A stack is periodic, with two abrupt interfaces on GaP(001), and has no native oxide, interlayer, hydrogen or fixed charge. Both of the channel's faces end in Ga. The insulator has just enough extra anions to take the electrons of the faces' cut bonds. The insulator was melted and quenched between the faces by the learned potential PET-MAD, with every mass set to 25 u, under restraints that keep the channel whole, its back bonds free of anions, the anions apart and the film unpolarised. Then r²SCAN relaxed it for up to about eight steps at one k-point, with the channel's inner planes held, and lined up the two sides by the potentials at their atoms. The insulator's edges are medians over 6 cells of the glass alone, which PET-MAD quenched and r²SCAN relaxed. They are from PBE0 with 1/ε∞ of exact exchange, in one snapshot of PET-MAD's zero-point and 300 K vibrations. The channel's edges are HSE06's at r²SCAN's lattice, with the valence edge raised as spin–orbit coupling raises r²SCAN's. The code is our DFT code, but for the channel's lattice and spin–orbit shift and the glass's ε∞, which are VASP's.", "check_against_measurements": {"summary": "This method failed its check, against internal photoemission from one group on 12 channels and photoemission from seven groups on silicon. Between channels, a change in the insulator's conduction edge over the channel's valence edge was 0.68 eV off (root mean square), where 0.5 was allowed and predicting no change gives 0.70. A change of insulator was 0.69 eV off for electrons, against 0.64, and 0.87 for holes, against 0.92. Without silica, both were about twice as far off as predicting no change. Against internal photoemission, the conduction edges of insulators other than silica lay 0.5 eV too low on silicon, on average, and 0.5 eV too high on germanium. Barriers for holes were 0.7 eV too high on average, and Al₂O₃'s and HfO₂'s on silicon 0.9 to 2.3 eV too high. Nine of the alloy channels weren't compared, SiGe among them. The channel's gap, which the barrier for electrons subtracts, is unchecked, as are the density, the permittivity and the bonds.", "properties": {}}, "caveats": ["The potential feels no long-range field, and it sets where the ions near the interface end up, and so the interface's dipole. Melting eight pairs again in r²SCAN moved their mean barriers by up to 0.7 eV, and the standard errors leave that out.", "A stack has a gap if r²SCAN gives it over 0.3 eV at its one k-point. The others are averaged in, and the mean is unsound if they are the majority.", "By our own rule, a cell is partly crystallised if its cations' strongest Bragg peak is over half a perfect crystal's. Glassy ones have 0.15 to 0.4 of it, and some lie between.", "The hybrid's gaps of these glasses can miss those of real films by about 2 eV either way. Silica's is 9.9 eV against a measured 8.9 (Afanas'ev and Stesmans, 2000)."], "this_stack": {"electron_barrier_ev": 2.389, "hole_barrier_ev": 2.742, "r2scan_gap_at_one_k_point_ev": 2.3}, "mean_of_all_stacks": {"electron_barrier_ev": 2.236, "hole_barrier_ev": 2.903, "percent_with_a_gap": 100.0}, "partly_crystallised": false, "strongest_bragg_peak_of_the_cations": 0.188, "mean_atom_of_the_channel_faces": {"bonds_to_insulator_anions": 2.062, "bonds_to_insulator_cations": 0.125, "bonds_along_the_face": 0.0, "share_with_under_four_bonds": 0.062}, "largest_force_left_ev_angstrom": 0.058, "quench_ps": 13.8, "structure_from_learned_potential": {"lattice_angstrom": [[10.9, 0.0, 0.0], [0.0, 10.9, 0.0], [0.0, 0.0, 31.944]], "sites_fractional": [["Ga", 0.0063, 0.0032, 0.4178], ["Ga", 0.2453, 0.2204, 0.4182], ["Ga", 0.9951, 0.4804, 0.424], ["Ga", 0.2802, 0.768, 0.4285], ["Ga", 0.4886, 0.9827, 0.4236], ["Ga", 0.7644, 0.2593, 0.4359], ["Ga", 0.507, 0.4972, 0.4283], ["Ga", 0.7268, 0.7197, 0.4222], ["P", 0.131, 0.3693, 0.3825], ["P", 0.3789, 0.1124, 0.3779], ["P", 0.1341, 0.8667, 0.383], ["P", 0.3774, 0.6208, 0.3858], ["P", 0.6281, 0.3665, 0.3873], ["P", 0.8673, 0.1277, 0.384], ["P", 0.6255, 0.8685, 0.3831], ["P", 0.8796, 0.6199, 0.3845], ["Ga", 0.9964, 0.2466, 0.3409], ["Ga", 0.2457, 0.9944, 0.3385], ["Ga", 0.0015, 0.749, 0.3413], ["Ga", 0.252, 0.5017, 0.3413], ["Ga", 0.5032, 0.2509, 0.3413], ["Ga", 0.7492, 0.9998, 0.3414], ["Ga", 0.4978, 0.7463, 0.3409], ["Ga", 0.7474, 0.4945, 0.3423], ["P", 0.125, 0.125, 0.2986], ["P", 0.375, 0.375, 0.2986], ["P", 0.125, 0.625, 0.2986], ["P", 0.375, 0.875, 0.2986], ["P", 0.625, 0.125, 0.2986], ["P", 0.875, 0.375, 0.2986], ["P", 0.625, 0.625, 0.2986], ["P", 0.875, 0.875, 0.2986], ["Ga", 0.0, 0.0, 0.2559], ["Ga", 0.25, 0.25, 0.2559], ["Ga", 0.0, 0.5, 0.2559], ["Ga", 0.25, 0.75, 0.2559], ["Ga", 0.5, 0.0, 0.2559], ["Ga", 0.75, 0.25, 0.2559], ["Ga", 0.5, 0.5, 0.2559], ["Ga", 0.75, 0.75, 0.2559], ["P", 0.125, 0.375, 0.2133], ["P", 0.375, 0.125, 0.2133], ["P", 0.125, 0.875, 0.2133], ["P", 0.375, 0.625, 0.2133], ["P", 0.625, 0.375, 0.2133], ["P", 0.875, 0.125, 0.2133], ["P", 0.625, 0.875, 0.2133], ["P", 0.875, 0.625, 0.2133], ["Ga", 0.0, 0.25, 0.1706], ["Ga", 0.25, 0.0, 0.1706], ["Ga", 0.0, 0.75, 0.1706], ["Ga", 0.25, 0.5, 0.1706], ["Ga", 0.5, 0.25, 0.1706], ["Ga", 0.75, 0.0, 0.1706], ["Ga", 0.5, 0.75, 0.1706], ["Ga", 0.75, 0.5, 0.1706], ["P", 0.125, 0.125, 0.128], ["P", 0.375, 0.375, 0.128], ["P", 0.125, 0.625, 0.128], ["P", 0.375, 0.875, 0.128], ["P", 0.625, 0.125, 0.128], ["P", 0.875, 0.375, 0.128], ["P", 0.625, 0.625, 0.128], ["P", 0.875, 0.875, 0.128], ["Ga", 0.9935, 0.0103, 0.0864], ["Ga", 0.2479, 0.2565, 0.0838], ["Ga", 0.0002, 0.4983, 0.0856], ["Ga", 0.2551, 0.754, 0.0841], ["Ga", 0.5013, 0.9972, 0.083], ["Ga", 0.7477, 0.2486, 0.083], ["Ga", 0.4977, 0.4979, 0.0824], ["Ga", 0.7508, 0.7488, 0.0864], ["P", 0.1155, 0.3756, 0.0366], ["P", 0.3768, 0.1342, 0.0419], ["P", 0.1257, 0.8915, 0.0473], ["P", 0.3891, 0.6371, 0.0368], ["P", 0.6224, 0.3729, 0.0387], ["P", 0.8761, 0.128, 0.0393], ["P", 0.6351, 0.8685, 0.0409], ["P", 0.8749, 0.6234, 0.0456], ["Ga", 0.947, 0.2841, 0.9918], ["Ga", 0.2411, 0.0175, 0.0025], ["Ga", 0.9993, 0.7611, 0.0115], ["Ga", 0.2192, 0.5431, 0.0093], ["Ga", 0.5325, 0.2152, 0.9972], ["Ga", 0.7748, 0.9766, 0.9968], ["Ga", 0.5583, 0.7329, 0.9895], ["Ga", 0.75, 0.5067, 0.9987], ["O", 0.0227, 0.723, 0.9092], ["O", 0.1262, 0.6683, 0.9809], ["O", 0.5362, 0.6587, 0.6889], ["O", 0.3861, 0.1713, 0.8448], ["O", 0.6539, 0.1307, 0.5414], ["O", 0.2458, 0.7119, 0.4811], ["O", 0.512, 0.8196, 0.9394], ["Hf", 0.6513, 0.9604, 0.5677], ["Hf", 0.8962, 0.8589, 0.9113], ["O", 0.7625, 0.6057, 0.5454], ["Hf", 0.5811, 0.0212, 0.9265], ["O", 0.3274, 0.3792, 0.6727], ["Hf", 0.4827, 0.1986, 0.501], ["O", 0.1954, 0.9278, 0.7254], ["O", 0.3882, 0.8344, 0.6617], ["O", 0.0868, 0.2094, 0.5156], ["Hf", 0.8154, 0.6433, 0.6016], ["O", 0.4474, 0.3406, 0.5494], ["O", 0.9121, 0.8615, 0.9774], ["Si", 0.8448, 0.3154, 0.8047], ["Si", 0.3678, 0.8665, 0.936], ["Hf", 0.5797, 0.8167, 0.6601], ["Si", 0.4045, 0.4572, 0.5198], ["Si", 0.0121, 0.4164, 0.6053], ["O", 0.5425, 0.5581, 0.7649], ["O", 0.3281, 0.9042, 0.5847], ["O", 0.1979, 0.9831, 0.5079], ["O", 0.612, 0.6175, 0.4509], ["O", 0.3008, 0.1958, 0.4759], ["O", 0.5445, 0.9813, 0.615], ["O", 0.1477, 0.4432, 0.6267], ["O", 0.3502, 0.5268, 0.8482], ["O", 0.9663, 0.0084, 0.7656], ["O", 0.4837, 0.5795, 0.5262], ["Hf", 0.9115, 0.1285, 0.7222], ["Si", 0.8991, 0.8248, 0.4948], ["Hf", 0.3656, 0.1861, 0.785], ["Si", 0.0732, 0.1152, 0.9202], ["Hf", 0.6612, 0.3991, 0.7532], ["O", 0.541, 0.9698, 0.7012], ["O", 0.2668, 0.053, 0.65], ["O", 0.8825, 0.3795, 0.4503], ["O", 0.7529, 0.0811, 0.7002], ["O", 0.7243, 0.841, 0.6966], ["O", 0.8494, 0.8995, 0.5365], ["Hf", 0.3836, 0.0789, 0.601], ["Si", 0.6818, 0.967, 0.7201], ["O", 0.7873, 0.2422, 0.764], ["Hf", 0.206, 0.5305, 0.684], ["O", 0.6872, 0.9641, 0.7705], ["O", 0.7422, 0.937, 0.9378], ["O", 0.5512, 0.8366, 0.5302], ["O", 0.394, 0.0012, 0.7714], ["Hf", 0.1333, 0.9608, 0.7798], ["Si", 0.9531, 0.422, 0.7324], ["Hf", 0.3256, 0.3811, 0.6049], ["O", 0.3583, 0.5662, 0.6184], ["O", 0.9031, 0.4987, 0.6249], ["O", 0.18, 0.1313, 0.7926], ["O", 0.5621, 0.3431, 0.7022], ["O", 0.855, 0.4066, 0.972], ["O", 0.3877, 0.8809, 0.4545], ["O", 0.3873, 0.1743, 0.7146], ["O", 0.2577, 0.7857, 0.917], ["Si", 0.4671, 0.6474, 0.7323], ["O", 0.6455, 0.0954, 0.982], ["Hf", 0.3331, 0.1746, 0.903], ["O", 0.3348, 0.5678, 0.7329], ["O", 0.8398, 0.1776, 0.4847], ["O", 0.2518, 0.3446, 0.785], ["Si", 0.394, 0.8631, 0.7945], ["O", 0.341, 0.8967, 0.9838], ["Hf", 0.1345, 0.6088, 0.52], ["O", 0.6558, 0.6147, 0.9698], ["Si", 0.9149, 0.9133, 0.5849], ["Si", 0.4412, 0.2817, 0.683], ["Hf", 0.3278, 0.8644, 0.5229], ["O", 0.2479, 0.2136, 0.591], ["O", 0.9731, 0.3854, 0.7836], ["O", 0.423, 0.4117, 0.4709], ["O", 0.9485, 0.9142, 0.4601], ["O", 0.8133, 0.4711, 0.7276], ["O", 0.0619, 0.5146, 0.7186], ["Si", 0.1745, 0.1183, 0.4907], ["Si", 0.742, 0.2314, 0.5188], ["O", 0.1986, 0.0914, 0.9496], ["O", 0.665, 0.7478, 0.6093], ["O", 0.9978, 0.2703, 0.6063], ["O", 0.1689, 0.6884, 0.659], ["O", 0.0736, 0.4851, 0.4754], ["O", 0.4545, 0.2404, 0.6328], ["Hf", 0.9702, 0.3445, 0.5087], ["O", 0.491, 0.3285, 0.784], ["O", 0.9223, 0.2354, 0.8376], ["O", 0.2294, 0.7262, 0.5574], ["O", 0.5528, 0.102, 0.4555], ["O", 0.4817, 0.1874, 0.9408], ["O", 0.8215, 0.3267, 0.5453], ["O", 0.1368, 0.4259, 0.8578], ["O", 0.0374, 0.9934, 0.5858], ["O", 0.0119, 0.0752, 0.6742], ["Hf", 0.6688, 0.9228, 0.8299], ["O", 0.8041, 0.8391, 0.8575], ["O", 0.4242, 0.061, 0.5374], ["O", 0.9377, 0.7724, 0.5991], ["O", 0.7366, 0.4112, 0.8124], ["O", 0.0257, 0.4682, 0.5556], ["O", 0.5045, 0.8443, 0.827], ["O", 0.2677, 0.4743, 0.5386], ["Hf", 0.2908, 0.735, 0.6183], ["O", 0.2538, 0.8441, 0.8096], ["Si", 0.1507, 0.6882, 0.9296], ["Hf", 0.3514, 0.9807, 0.7015], ["Hf", 0.3803, 0.4718, 0.7912], ["O", 0.1211, 0.1133, 0.4415], ["O", 0.3219, 0.3546, 0.9071], ["Hf", 0.6283, 0.677, 0.5133], ["O", 0.9913, 0.7182, 0.5084], ["O", 0.1463, 0.176, 0.8795], ["O", 0.3951, 0.9859, 0.9065], ["O", 0.9776, 0.2957, 0.7081], ["O", 0.7688, 0.7685, 0.4763], ["O", 0.6444, 0.3012, 0.4876], ["O", 0.0095, 0.9936, 0.9018], ["O", 0.4281, 0.7784, 0.7527], ["Hf", 0.0989, 0.2799, 0.8261], ["Hf", 0.0942, 0.1236, 0.6243], ["O", 0.7958, 0.9769, 0.605], ["Si", 0.2583, 0.4665, 0.8833], ["O", 0.2146, 0.5579, 0.9202], ["O", 0.6348, 0.0544, 0.8692], ["O", 0.9833, 0.2043, 0.9437]]}, "structure_after_r2scan": {"lattice_angstrom": [[10.9, 0.0, 0.0], [0.0, 10.9, 0.0], [0.0, 0.0, 31.944]], "sites_fractional": [["Ga", 0.0076, 0.0068, 0.4206], ["Ga", 0.2463, 0.226, 0.4202], ["Ga", 0.9958, 0.4871, 0.4236], ["Ga", 0.2771, 0.7707, 0.4298], ["Ga", 0.4875, 0.9866, 0.4277], ["Ga", 0.7675, 0.2659, 0.436], ["Ga", 0.5061, 0.5003, 0.4296], ["Ga", 0.7247, 0.7233, 0.4221], ["P", 0.1313, 0.3721, 0.3832], ["P", 0.38, 0.1153, 0.3803], ["P", 0.1329, 0.8706, 0.3844], ["P", 0.3755, 0.6231, 0.387], ["P", 0.6272, 0.3694, 0.3879], ["P", 0.8682, 0.129, 0.3855], ["P", 0.6222, 0.8734, 0.3843], ["P", 0.8784, 0.6246, 0.3844], ["Ga", 0.9975, 0.2474, 0.3413], ["Ga", 0.2479, 0.9968, 0.3394], ["Ga", 0.0026, 0.7515, 0.3412], ["Ga", 0.2528, 0.5027, 0.3413], ["Ga", 0.5037, 0.2515, 0.3415], ["Ga", 0.7495, 0.0006, 0.3418], ["Ga", 0.4976, 0.7477, 0.3415], ["Ga", 0.7477, 0.496, 0.3422], ["P", 0.125, 0.125, 0.2986], ["P", 0.375, 0.375, 0.2986], ["P", 0.125, 0.625, 0.2986], ["P", 0.375, 0.875, 0.2986], ["P", 0.625, 0.125, 0.2986], ["P", 0.875, 0.375, 0.2986], ["P", 0.625, 0.625, 0.2986], ["P", 0.875, 0.875, 0.2986], ["Ga", 0.0, 0.0, 0.2559], ["Ga", 0.25, 0.25, 0.2559], ["Ga", 0.0, 0.5, 0.2559], ["Ga", 0.25, 0.75, 0.2559], ["Ga", 0.5, 0.0, 0.2559], ["Ga", 0.75, 0.25, 0.2559], ["Ga", 0.5, 0.5, 0.2559], ["Ga", 0.75, 0.75, 0.2559], ["P", 0.125, 0.375, 0.2133], ["P", 0.375, 0.125, 0.2133], ["P", 0.125, 0.875, 0.2133], ["P", 0.375, 0.625, 0.2133], ["P", 0.625, 0.375, 0.2133], ["P", 0.875, 0.125, 0.2133], ["P", 0.625, 0.875, 0.2133], ["P", 0.875, 0.625, 0.2133], ["Ga", 0.0, 0.25, 0.1706], ["Ga", 0.25, 0.0, 0.1706], ["Ga", 0.0, 0.75, 0.1706], ["Ga", 0.25, 0.5, 0.1706], ["Ga", 0.5, 0.25, 0.1706], ["Ga", 0.75, 0.0, 0.1706], ["Ga", 0.5, 0.75, 0.1706], ["Ga", 0.75, 0.5, 0.1706], ["P", 0.125, 0.125, 0.128], ["P", 0.375, 0.375, 0.128], ["P", 0.125, 0.625, 0.128], ["P", 0.375, 0.875, 0.128], ["P", 0.625, 0.125, 0.128], ["P", 0.875, 0.375, 0.128], ["P", 0.625, 0.625, 0.128], ["P", 0.875, 0.875, 0.128], ["Ga", 0.9914, 0.0117, 0.0876], ["Ga", 0.2468, 0.2569, 0.0836], ["Ga", 0.001, 0.498, 0.0855], ["Ga", 0.2548, 0.7524, 0.0841], ["Ga", 0.4997, 0.998, 0.0833], ["Ga", 0.7457, 0.2497, 0.0836], ["Ga", 0.496, 0.4988, 0.0825], ["Ga", 0.7487, 0.7502, 0.0869], ["P", 0.1155, 0.3755, 0.0363], ["P", 0.3725, 0.1318, 0.0424], ["P", 0.122, 0.8907, 0.0496], ["P", 0.3845, 0.6342, 0.0364], ["P", 0.6195, 0.3725, 0.0396], ["P", 0.874, 0.128, 0.0411], ["P", 0.6315, 0.8699, 0.0421], ["P", 0.8715, 0.6226, 0.0472], ["Ga", 0.9462, 0.2841, 0.9942], ["Ga", 0.2338, 0.0138, 0.0039], ["Ga", 0.9934, 0.7627, 0.014], ["Ga", 0.2174, 0.5393, 0.0042], ["Ga", 0.5267, 0.216, 0.9983], ["Ga", 0.7713, 0.979, 0.9983], ["Ga", 0.551, 0.7307, 0.9925], ["Ga", 0.7478, 0.5069, 0.0002], ["O", 0.0142, 0.7186, 0.9119], ["O", 0.1212, 0.6755, 0.9843], ["O", 0.5134, 0.6694, 0.6945], ["O", 0.3693, 0.1731, 0.8474], ["O", 0.6541, 0.1624, 0.5453], ["O", 0.2329, 0.7208, 0.4829], ["O", 0.5056, 0.8189, 0.9423], ["Hf", 0.6249, 0.9895, 0.5668], ["Hf", 0.8838, 0.8534, 0.9134], ["O", 0.7422, 0.6218, 0.5461], ["Hf", 0.5721, 0.0188, 0.9298], ["O", 0.3155, 0.3889, 0.6751], ["Hf", 0.4842, 0.217, 0.5033], ["O", 0.1754, 0.9372, 0.7283], ["O", 0.3722, 0.8445, 0.6639], ["O", 0.087, 0.2185, 0.5173], ["Hf", 0.7996, 0.6461, 0.603], ["O", 0.4439, 0.3625, 0.5527], ["O", 0.9057, 0.8609, 0.9796], ["Si", 0.8268, 0.3236, 0.8085], ["Si", 0.3605, 0.8612, 0.9378], ["Hf", 0.5658, 0.8231, 0.664], ["Si", 0.3957, 0.4734, 0.5214], ["Si", 0.0029, 0.426, 0.6062], ["O", 0.5235, 0.5664, 0.7702], ["O", 0.3213, 0.9094, 0.585], ["O", 0.2072, 0.9955, 0.5119], ["O", 0.6103, 0.6222, 0.4513], ["O", 0.3023, 0.2045, 0.4786], ["O", 0.5313, 0.9863, 0.6186], ["O", 0.1373, 0.4508, 0.629], ["O", 0.3367, 0.5211, 0.8561], ["O", 0.9465, 0.022, 0.7674], ["O", 0.4657, 0.603, 0.5248], ["Hf", 0.8917, 0.1388, 0.7234], ["Si", 0.888, 0.8363, 0.4968], ["Hf", 0.3459, 0.1928, 0.7878], ["Si", 0.0595, 0.1099, 0.9222], ["Hf", 0.6438, 0.4094, 0.7572], ["O", 0.5195, 0.9765, 0.707], ["O", 0.2465, 0.0587, 0.6523], ["O", 0.8835, 0.3867, 0.4496], ["O", 0.7295, 0.0913, 0.7046], ["O", 0.7057, 0.8506, 0.7022], ["O", 0.8297, 0.9103, 0.5373], ["Hf", 0.3706, 0.0834, 0.6046], ["Si", 0.6607, 0.9762, 0.7249], ["O", 0.7701, 0.2522, 0.7674], ["Hf", 0.1893, 0.5349, 0.6873], ["O", 0.6676, 0.973, 0.7754], ["O", 0.7346, 0.9363, 0.9407], ["O", 0.5375, 0.8501, 0.5328], ["O", 0.3705, 0.0073, 0.7752], ["Hf", 0.1122, 0.9701, 0.7822], ["Si", 0.9365, 0.433, 0.7368], ["Hf", 0.317, 0.3897, 0.6065], ["O", 0.3505, 0.5751, 0.6194], ["O", 0.8956, 0.5072, 0.627], ["O", 0.1602, 0.14, 0.7958], ["O", 0.545, 0.3499, 0.7069], ["O", 0.8584, 0.4099, 0.9753], ["O", 0.3872, 0.8786, 0.4572], ["O", 0.3673, 0.1833, 0.7178], ["O", 0.2532, 0.7767, 0.9184], ["Si", 0.4444, 0.6528, 0.7374], ["O", 0.6405, 0.0971, 0.9844], ["Hf", 0.3199, 0.1686, 0.9056], ["O", 0.315, 0.5694, 0.7381], ["O", 0.8408, 0.1944, 0.4879], ["O", 0.2336, 0.3536, 0.7915], ["Si", 0.3695, 0.8705, 0.7986], ["O", 0.3289, 0.889, 0.9856], ["Hf", 0.1204, 0.6181, 0.5218], ["O", 0.654, 0.6173, 0.9728], ["Si", 0.8889, 0.9228, 0.5861], ["Si", 0.4257, 0.2889, 0.6862], ["Hf", 0.3207, 0.8585, 0.524], ["O", 0.2383, 0.2225, 0.5937], ["O", 0.9554, 0.3957, 0.7882], ["O", 0.4213, 0.4195, 0.4737], ["O", 0.9517, 0.9278, 0.4655], ["O", 0.7966, 0.4832, 0.7329], ["O", 0.046, 0.5249, 0.7229], ["Si", 0.1762, 0.1271, 0.4929], ["Si", 0.7408, 0.2553, 0.5199], ["O", 0.1852, 0.0861, 0.9516], ["O", 0.6492, 0.7279, 0.6198], ["O", 0.9863, 0.28, 0.6075], ["O", 0.1613, 0.6937, 0.6624], ["O", 0.0697, 0.4948, 0.4761], ["O", 0.4427, 0.2442, 0.6369], ["Hf", 0.97, 0.3535, 0.5082], ["O", 0.4725, 0.335, 0.7885], ["O", 0.9036, 0.2442, 0.8417], ["O", 0.2142, 0.7318, 0.5602], ["O", 0.5483, 0.101, 0.4625], ["O", 0.4701, 0.1818, 0.9434], ["O", 0.8195, 0.3549, 0.5445], ["O", 0.1206, 0.4241, 0.8664], ["O", 0.0119, 0.0034, 0.5878], ["O", 0.9926, 0.0887, 0.6751], ["Hf", 0.6498, 0.9194, 0.8332], ["O", 0.7851, 0.8347, 0.8612], ["O", 0.4414, 0.0853, 0.5456], ["O", 0.9131, 0.7832, 0.6015], ["O", 0.717, 0.4175, 0.8167], ["O", 0.0208, 0.4782, 0.5571], ["O", 0.4804, 0.8505, 0.8313], ["O", 0.2579, 0.4847, 0.5396], ["Hf", 0.2804, 0.741, 0.6204], ["O", 0.2292, 0.8541, 0.8141], ["Si", 0.1419, 0.687, 0.9329], ["Hf", 0.3314, 0.9878, 0.7039], ["Hf", 0.3643, 0.477, 0.7974], ["O", 0.1238, 0.1176, 0.4438], ["O", 0.3055, 0.3472, 0.9153], ["Hf", 0.6172, 0.6938, 0.512], ["O", 0.9757, 0.7269, 0.5118], ["O", 0.1312, 0.1751, 0.8823], ["O", 0.3845, 0.9829, 0.9096], ["O", 0.9607, 0.3066, 0.7126], ["O", 0.7601, 0.7832, 0.4757], ["O", 0.6432, 0.3159, 0.4866], ["O", 0.9971, 0.9878, 0.9034], ["O", 0.4017, 0.7817, 0.7582], ["Hf", 0.0805, 0.2857, 0.8306], ["Hf", 0.0782, 0.1308, 0.6251], ["O", 0.768, 0.9836, 0.6059], ["Si", 0.2454, 0.4593, 0.8907], ["O", 0.2059, 0.5508, 0.9297], ["O", 0.6217, 0.0508, 0.8725], ["O", 0.9673, 0.1934, 0.9472]]}, "definitions": "The barrier for holes is the channel's valence edge less the insulator's, and that for electrons is the insulator's conduction edge less the channel's. By our own rule, the glass's valence edge passes over one filled level for every 20 anions, which in oxides usually puts it 0.2 to 0.7 eV under the highest, and with nitrogen can put it further. Its conduction edge passes over up to as many empty levels that are spread over fewer than ten atoms.", "run_times": ["r²SCAN and HSE06 on the channel's crystal in our DFT code (8 atoms): 15 s on 16 vCPUs (AMD EPYC).", "melt, quench and vibrations of the glass with PET-MAD, 6 runs (105 atoms): 1,187 to 1,259 s each on 4 vCPUs (Intel Xeon).", "r²SCAN relaxation of the glass in our DFT code, 6 runs (105 atoms): 178 to 429 s each on 16 vCPUs (AMD EPYC, Intel Xeon).", "levels of the glass in our DFT code, once with HSE06 and twice with dielectric-dependent PBE0, 6 runs (105 atoms): 356 to 573 s each on 16 vCPUs (AMD EPYC, Intel Xeon).", "melt and quench of the insulator on the channel with PET-MAD, 10 runs (220 atoms): 977 to 1,707 s each on 16 vCPUs (AMD EPYC).", "r²SCAN relaxation of the stack in our DFT code, 10 runs (220 atoms): 236 to 488 s each on 16 vCPUs (Intel Xeon)."]}